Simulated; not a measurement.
{"formula": "Au6Sn12Ge", "space_group": "R-3", "property": "plasma frequency and Fermi velocity", "method": {"name": "r²SCAN", "program": "The DFT code and BoltzTraP2 26.3.1", "known_error": "In our tests on 28 metals, its plasma frequencies missed the measured ones by 13% in the median and were mostly too high, most of all in the magnets Fe and FeSn, at 1.7 and 2.6 times the measured."}, "notes": ["BoltzTraP2 interpolated the bands from 4456 irreducible k-points. The sums over the Fermi surface are at 300 K, without spin–orbit coupling. The plasma frequency is Drude's, unscreened. All electrons are taken to have one mean free path λ, which isn't calculated. Correlations that make electrons heavier are left out.", "The remaining notes are on the crystal's structure and ground state.", "r²SCAN puts grey tin, the reference for Sn, about 0.1 eV per atom too far below white tin, the metal (against the real difference in Mehl et al., arXiv:2010.07168). So a metal's formation energy can be about 0.1 eV too high for each Sn atom, as our fit to measured intermetallics also finds, with a wide scatter. That changes its energy above the hull only where elemental Sn is a competing phase."], "structure": {"cell": {"a": 12.28, "c": 11.513}, "sites": [["Au", "18f", 0.0511, 0.2561, 0.6525], ["Sn", "18f", 0.0426, 0.2246, 0.4033], ["Sn", "18f", 0.0473, 0.2263, 0.8934], ["Ge", "3a", 0, 0, 0]], "relaxed_in": "r²SCAN", "starting_structure": "a calculated one from the Alexandria database"}, "values": {"plasma_frequency_eV": 3.75, "rms_fermi_velocity_1e5_m_per_s": 6.55, "resistivity_times_mean_free_path_1e-16_ohm_m2": 24.5, "lowest_plasma_frequency_eV": 3.63, "highest_plasma_frequency_eV": 3.99, "resistivity_times_mean_free_path_along_best_axis_1e-16_ohm_m2": 22.0, "resistivity_times_mean_free_path_along_worst_axis_1e-16_ohm_m2": 26.0}, "ground_state": {"method": "r²SCAN", "program": "dft", "energy_above_hull_meV_per_atom": 72, "magnetic_order": "none"}, "notes_on_the_results": {"notes": ["The plasma frequency is 3.63 eV in the ab plane and 3.99 along c, with a root mean square of 3.75. On their own k-mesh, these sums have 0.33 states per eV and atom at the Fermi level.", "The resistivity times λ is 26.0 × 10⁻¹⁶ Ω m² in the ab plane and 22.0 along c, with a harmonic mean of 24.5."]}, "run_times": {"this_property": ["r²SCAN single point with band energies, 16 runs (19 atoms, 100 k-points): from 20 s (bands at 32 k-points) to 4.0 min (bands at 738 k-points) on 16 vCPUs, summing to 38 min.", "BoltzTraP2, band interpolation and Boltzmann transport, 5 runs (19 atoms, 8 bands): from 2 s (32 irreducible k-points) to 11 s (1,476 irreducible k-points) on 4 vCPUs (Intel Xeon), summing to 27 s.", "BoltzTraP2, band interpolation and Boltzmann transport (19 atoms, 8 bands, 4,456 irreducible k-points): 56 s on 32 vCPUs (Intel Xeon).", "Together these used 11 vCPU-hours."]}}